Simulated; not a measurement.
{"film": "amorphous InGaZnO₄", "defect": "one added F", "series": "Added F atoms in amorphous InGaZnO₄, from site to site", "method": "Plane-wave PAW DFT in our DFT code, at the one k-point (¼, ¼, ¼) and at the film's own fixed lattice. r²SCAN found the structures, with the middle of a smooth cutoff at 330 eV in the searches and then at 540 eV. HSE06, DD-PBE0 and HISS are single points at those structures, at 510 eV. DD-PBE0 has 1/ε∞ = 0.276 of exact exchange, by the film's calculated ε∞, and HISS is a double range-separated hybrid. An even number of electrons was relaxed without spin, and then tested for a lower magnetic state in r²SCAN, but not in the hybrids. \"HSE06, relaxed\" is no single point, but has each structure converged again in HSE06. At each charge DFT relaxed starting structures about the site. Where a first round of those gave a form of the wanted sort, with an even number of electrons, a learned potential proposed more. The lowest form of that sort was taken, which needn't be the lowest in the cell. Where hops were searched, it then settled, step by step, into any lower minimum that it reaches with its charge kept, either over less than 0.2 eV or, if that minimum is no hop away, by a way no higher than its lowest hop. The film wasn't annealed about it. Only the ion F⁻ was searched, between the film's atoms or in the place of an O that it pushes out. The first starts lay within about 3.5 Å of the chosen O, and were followed wherever they relaxed to. A formation energy has the Fermi level at the same method's conduction edge, counts F from ½F₂ at rest, and has Kumagai and Oba's correction for a charge's images. The edges are from a 2×2×2 mesh through Γ. Electrons that spread over more than a quarter of the atoms are the band's, and give no value. Atoms' charges and spins, lengths and harmonic wavenumbers are r²SCAN's, the last with all but the defect's own atoms held. A free energy adds the ideal gases, those atoms' modes and an O₂'s spin states, less the chosen O's three modes for each O of the film that those atoms include or replace, and no other change in the film's vibrations or edges. To see whether the glass itself had relaxed, each of r²SCAN's forms was undone and relaxed, which can miss a gain. A form one hop away wasn't, and may include one. It's the end of a hop that was recorded, and others may end lower. In, Ga and Zn count as bonded to O, F or N within 2.65, 2.35 and 2.5 Å, and to Cl within 0.35 more. Two anions are bonded within 2.1 Å, or 2.3 with Cl. A metal's count of O leaves out an added O₂. Its bond to O is broken or made if it passes that length by 0.15 Å on both sides. Coordinates are in Å from the middle of the defect's anions, or from the O that has most of a lone hole, as are a form's distances to the chosen site and to other forms. The film's change leaves out any atom that is added or taken out, with its bonds.", "film's_making": "The film is modelled by 8 cubic, periodic and stoichiometric cells of 168 atoms, with no surface and no hydrogen of their own. A learned potential cooled each from a melt, at 10 K/ps from 1,900 to 700 K, at no pressure. r²SCAN relaxed the cells to zero pressure, though a cube keeps a shear stress of about 1 GPa, and aged them: it put a vacancy (neutral, and +2) or a proton at each O, or a hydride beside each metal atom, relaxed, undid that and relaxed again, and kept any form that was over 0.04 eV lower with no O–O or metal–metal bond. A wider search can still find lower ones. A sputtered or ALD film isn't made so, and its structure may differ.", "known_errors": "At 30 sites of ten such defects in three compositions, r²SCAN's search was repeated with up to twice the starts and other random shakes. Of their 55 forms, 51 kept their energy within 0.05 eV. The other four differed by 0.3 to 0.5 eV (20 to 35% of r²SCAN's mean gap), two each way, so a search can miss a lower form. In cells four times as large, relaxed again in r²SCAN at the lower cutoff and with no new search, 55 formation energies moved by 0.13 eV, and 39 levels by 0.12 (root mean squares; both about 9% of that gap). Those of charged added O, of two holes and of two trapped electrons moved by up to 0.5. At the same structures, 16 r²SCAN levels differed in VASP by 0.04 eV, and 47 formation energies by 0.08 (root mean squares; 3 and 6% of that gap).", "lab_check": "No energy or level of this defect in an amorphous film was compared with a measurement, so those and their trends with composition are unchecked. In crystals, the enthalpies of making ZnF₂ and GaF₃ from their metals' oxides and F₂, with O₂ given off, were compared with measured ones, at 298 K and with r²SCAN's harmonic modes. HSE06's were 2.5% off (0.05 eV for each F; a root mean square), within our bar of 0.2 eV, r²SCAN's and DD-PBE0's 3%, and HISS's 6%. HSE06's gap of amorphous InGaZnO₄ is 21% under measured ones, and DD-PBE0's and HISS's are 8 to 9% over.", "cell": {"atoms": "In24 Ga24 Zn24 O96", "side_Å": 12.92, "film's_density_g/cm³": 5.84}, "site": "cell 3, site 151, an O that was chosen at random, apart from its cell's others, though its defect then led to a lower form of the cell", "cell's_gap_eV": {"r²SCAN": 1.31, "HSE06": 2.46, "DD-PBE0": 3.41, "HISS": 3.35, "HSE06, relaxed": 2.54}, "calculated_static_permittivity_in_the_correction": 13.1, "charges": [{"charge": "−1", "starting_structures": "45", "it_is": "a fluoride ion", "its_anions": [{"atom": "F", "its_metals_(and_how_many_O_each_has)": "Ga at 1.99 Å (4 O), Zn at 2.32 Å (4 O)", "Bader_charge_e": -0.82}], "from_the_chosen_site_Å": 4.17, "film's_change": {"furthest_move": "In by 0.77 Å", "move_over_0.5_Å": "1 In", "bonds_broken": "1 In–O", "bonds_made": "1 In–O"}, "atoms_within_3.5_Å_xyz": "F 0.00 0.00 0.00; Ga -1.27 1.09 1.08; Zn -1.24 -1.92 0.42; Ga 1.08 -0.64 2.20; O 0.09 0.92 2.42; O -2.47 -0.32 0.91; O -1.44 2.24 -0.47; O 0.64 0.95 -2.52; O -0.45 -2.44 -1.25; In 0.90 -1.19 -2.35; O 0.02 -2.09 1.85; Ga -1.07 1.47 -2.12; O 2.63 1.88 -0.21; O 2.71 -0.43 -1.77; O 2.82 -0.64 1.66; O -2.40 0.25 -2.39; Ga 2.34 1.58 -2.01", "its_own_atoms'_wavenumbers_cm⁻¹": [343, 248, 195], "formation_energy_eV": {"r²SCAN": -3.28, "HSE06": -3.24, "DD-PBE0": -3.67, "HISS": -3.76, "HSE06, relaxed": -3.27}, "of_which_the_images'_correction_in_r²SCAN_eV": 0.08, "to_add_for_a_free_energy_eV": {"against": "1 bar of F₂", "100 °C": 0.32, "250 °C": 0.44}}], "notes": ["Adding this defect and undoing it lowered the cell by 0.42 eV in r²SCAN, so the search began again from the lower cell, in which the chosen O may have moved, and all values are counted from that."], "note_on_the_runs": "A run of rough relaxations has up to four, with the time of all and the steps of the longest.", "run_times": ["rough r²SCAN relaxations of a search, in our DFT code, 46 runs (168 to 169 atoms): 63 to 2,145 s each on 4 vCPUs (AMD EPYC, Intel Xeon).", "relaxations with a learned potential, and not DFT, 3 runs (169 atoms): 7 to 9 s each on one shared H100.", "r²SCAN relaxation and single point, in our DFT code, 4 runs (168 to 169 atoms): 171 to 271 s each on 8 vCPUs (AMD EPYC, Intel Xeon).", "single points in HSE06, DD-PBE0, HISS, with the search for lower states, in our DFT code, 2 runs (168 to 169 atoms): 44 to 69 s each on one H100.", "HSE06 relaxation and single point, in our DFT code, 2 runs (168 to 169 atoms): 23 to 26 s each on one H100.", "r²SCAN force constants by finite differences, in our DFT code, 2 runs (168 to 169 atoms): 310 to 605 s each on 8 vCPUs (AMD EPYC, Intel Xeon).", "the molecule F₂ in each method, with its modes, in our DFT code (2 atoms): 120 s on 8 vCPUs (AMD EPYC).", "single points in r²SCAN, HSE06, DD-PBE0, HISS, with the search for lower states, in our DFT code (168 atoms): 175 s on one H100.", "single points in HSE06, with the search for lower states, in our DFT code (168 atoms): 39 s on one H100."]}